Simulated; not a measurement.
{"formula": "MgV2O4", "space_group": "I4_1/a", "property": "altermagnetism and spin splitting", "method": {"name": "r²SCAN+U (U = 1 eV on V)", "program": "dft", "known_error": "Its classing of a given order agreed with a second analysis for all 137 antiferromagnets in our tests, so it is as sure as the calculated order and structure."}, "notes": ["The remaining notes are on the crystal's structure and ground state.", "In our tests on oxides, the gap in r²SCAN with a U missed measured ones by 0.5 eV on average, and was about as often too wide as too narrow.", "r²SCAN+U can choose the wrong magnetic order, or give one to a crystal that really has none.", "With a U, an order of the d orbitals can distort a crystal far more than it really does."], "values": {"is_altermagnet": false, "largest_spin_moment_within_a_sphere_μB": 1.5, "best_other_order_less_best_altermagnet_meV_per_magnetic_atom": -2.8}, "measured": ["Measured on MgV2O4 (tetragonally distorted spinel, I-4m2): ordered moment 0.47 μB (for V, neutron diffraction)."], "structure": {"origin_choice": 2, "cell": {"a": 5.991, "c": 8.342}, "sites": [["Mg", "4a", 0, 0.25, 0.125], ["V", "8d", 0, 0, 0.5], ["O", "16f", 0.0083, 0.0189, 0.7396]], "relaxed_in": "r²SCAN+U (U = 1 eV on V)", "starting_structure": "a measured one from the Crystallography Open Database"}, "ground_state": {"method": "r²SCAN+U", "program": "dft", "energy_above_hull_meV_per_atom": 0, "magnetic_order": "antiferromagnetic"}, "notes_on_the_results": {"notes": ["In the calculated order, spins are parallel out to 2.96 Å, and opposed in all of the V–V pairs at 2.99 Å. The real crystal's pattern can be another.", "It isn't an altermagnet, since a translation takes one spin's atoms to the other's, which makes the two spins' bands the same at every k-point. Of the orders that were searched, the best altermagnet lies 2.8 meV per V higher. That compares the best order of each sort on the structure and k-points of the search's rougher runs, and so leaves out what each gains by relaxing.", "The remaining notes are on the crystal's structure and ground state.", "The crystal's relaxation began in space group Fd-3m with 14 atoms in the primitive cell, and didn't keep that symmetry."]}}